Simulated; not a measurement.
{"formula": "NaBaPdH3", "space_group": "P6_3/mmc", "property": "electronic permittivity and Born charges", "method": {"name": "HSE06 perturbation theory, with the ions held, on the structure from r²SCAN", "program": "dft", "known_error": "In our tests of HSE06 on 19 crystals without moments, the electronic permittivity was typically 2% from the measured one, and at worst 35% too low."}, "notes": ["The indices and the reflectance, at normal incidence, hold well below the gap and above the vibrations, and the polarisability is by Clausius and Mossotti's relation. A single permittivity is a mean over directions, and the single index and the reflectance follow from the mean electronic permittivity. The principal indices are listed lowest first, and the birefringence is their spread.", "Tensors have x along a and y in the plane of a and b, and a Born tensor is that of the atom at its site's listed position, with a row for each direction of the field.", "The structure's stability wasn't tested in HSE06.", "The remaining notes are on the crystal's structure and ground state.", "The gap in r²SCAN is typically 20 to 30% too narrow, by our tests."], "values": {"electronic_permittivity": 5.16, "refractive_index": 2.27, "principal_refractive_indices": [2.213, 2.213, 2.384], "birefringence": 0.172, "reflectance_below_the_gap": 0.151, "electronic_polarisability_Å3_per_formula_unit": 13.4, "electronic_permittivity_tensor": [[4.9, 0, 0], [0, 4.9, 0], [0, 0, 5.68]], "born_charges_e": [{"site": "Na", "mean": 1.1, "tensor": [[1.17, 0, 0], [0, 1.17, 0], [0, 0, 0.94]]}, {"site": "Ba", "mean": 2.21, "tensor": [[1.85, 0, 0], [0, 1.85, 0], [0, 0, 2.93]]}, {"site": "Pd", "mean": -1.31, "tensor": [[-0.85, 0, 0], [0, -0.85, 0], [0, 0, -2.24]]}, {"site": "H", "mean": -0.66, "tensor": [[-0.67, 0, 0], [0, -0.78, 0], [0, 0, -0.54]]}]}, "structure": {"cell": {"a": 6.066, "c": 6.055}, "sites": [["Na", "2a", 0, 0, 0], ["Ba", "2c", "1/3", "2/3", 0.25], ["Pd", "2d", "1/3", "2/3", 0.75], ["H", "6h", 0.8312, 0.6624, 0.25]], "relaxed_in": "r²SCAN", "starting_structure": "a measured one from the Crystallography Open Database"}, "ground_state": {"method": "r²SCAN", "program": "dft", "energy_above_hull_meV_per_atom": 0, "magnetic_order": "none"}, "run_times": {"this_property": ["HSE06 single point (12 atoms, 3×3×3 k-mesh): 7 s on 16 vCPUs (AMD EPYC).", "HSE06 DFPT permittivity and Born charges with their ground state (12 atoms, 3×3×3 k-mesh, further k-points of its own for the field's response): 2.0 min on 16 vCPUs (Intel Xeon).", "Together these used 34 vCPU-minutes."]}}